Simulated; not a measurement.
{"formula": "ThV2O6", "space_group": "C2/m", "property": "magnetic ground state among collinear orders", "method": {"name": "r²SCAN+U (U = 1 eV on V)", "program": "dft", "known_error": "On oxides and halides with a U in our tests, it told rightly whether a magnet has a net moment or is an antiferromagnet in 158 of 184, missed measured ordered moments by 0.3 μB on average, and gave an order to 10 of 11 that really have none. Its competing phases and elements may have used any of our builds. Put on one zero, their energies agreed within 0.13 meV per atom in nine of ten, but about one magnetic run in fifty ended in another state."}, "notes": ["The moments are spins alone, and a site's is that within a sphere whose radius is about 0.4 of its atom's shortest bond.", "A label such as O2 counts that element's sites, in the structure's order.", "The values with spin–orbit coupling rest on a further run, with no atom moved and the spins started along c. All the others leave it out.", "A U can give moments to a compound with one d electron that really has none, as it does the metal SrVO₃, and VO₂, whose ions really pair.", "With a U, an order of the d orbitals can distort a crystal far more than it really does."], "caution": "Some of these results are doubtful; see the notes after them.", "values": {"magnetic_order": "ferromagnetic", "kind_of_order_is_decided_in_this_method": false, "net_moment_μB_per_formula_unit": 2.0, "magnetisation_T": 0.21, "site_moments_μB": {"V": 0.81, "O2": -0.03}, "with_spin_orbit": {"sizes_of_spin_moments_μB": {"V": 0.81}, "net_spin_moment_μB_per_formula_unit": 2.0}, "without_it_on_the_same_k_points": {"sizes_of_spin_moments_μB": {"V": 0.81}, "net_spin_moment_μB_per_formula_unit": 2.0}, "list_of_orders": [{"order": "parallel spins", "energy_meV_per_magnetic_atom": 0}, {"order": "spins opposed in none of the V–V pairs at 2.89 Å, none at 2.94 Å and all at 4.99 Å", "energy_meV_per_magnetic_atom": 0.5}, {"order": "spins opposed in all of the V–V pairs at 2.89 Å, none at 2.94 Å and none at 4.99 Å", "energy_meV_per_magnetic_atom": 3.6}, {"order": "spins opposed in all of the V–V pairs at 2.89 Å, none at 2.94 Å and all at 4.99 Å", "energy_meV_per_magnetic_atom": 3.6}]}, "structure": {"cell": {"a": 4.934, "b": 8.974, "c": 4.987, "beta": 91.82}, "sites": [["Th", "2a", 0, 0, 0], ["V", "4h", 0, 0.339, 0.5], ["O", "4i", 0.3687, 0, 0.7174], ["O", "8j", 0.1887, 0.1818, 0.2865]], "relaxed_in": "r²SCAN+U (U = 1 eV on V)", "starting_structure": "a guess, made by putting other elements into another crystal's structure, and relaxing or resizing it with learned potentials"}, "ground_state": {"method": "r²SCAN+U", "program": "dft", "energy_above_hull_meV_per_atom": 26}, "notes_on_the_results": {"notes": ["By their coarse meshes of k-points, the list's energies can be several meV off.", "The crystal's relaxation began in space group P-31m with 9 atoms in the primitive cell, and didn't keep that symmetry.", "Learned potentials relaxed some other structures of this formula and put them higher, and DFT didn't calculate them, so one may still be lower.", "The magnetic order is undecided, since the lowest states are too close to rank with confidence. The values are for one of them.", "This is the lowest state found from 14 collinear starts. The list's distances and energies, per V, are from rougher runs with fewer k-points, on the structure relaxed from parallel spins. In the rougher runs, an opposed order at +0.5 meV per V has a gap in r²SCAN+U that is 0.27 eV wider than parallel spins'. The list leaves out further states, from +8.9 up.", "The electrons with a U may settle in several states, and this is the lowest that a search found in this cell. The orbitals with a U have less symmetry than the starting structure, and the atoms were free to follow. A run that starts from free atoms' orbitals, with high parallel spins, ends instead in another insulating state. That lies 7 meV per atom above the lowest state that a search of the orbitals finds, with both on a starting guess that a learned potential had relaxed and DFT hadn't."]}}